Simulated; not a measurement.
{"title": "The residual resistivity of Al2Sc (C15) with Al on sites of Sc, 5.9 for each 100 of all its sites, which is 18% of its Sc sites", "composition, at.%": {"Sc": 27.5, "Al": 72.5}, "the perfect crystal": "Al2Sc (C15), Fd-3m (227)", "series": ["The residual resistivity of Al2Sc (C15) with Al on sites of Sc", "The residual resistivity of Al2Sc (C15) with defects, about 6 for each 100 of all the crystal's sites", "The residual resistivity of aluminides with Al on sites of the other element, about 6 for each 100 of all the crystal's sites"], "method": "The Kubo–Greenwood formula, summed by our own script on the levels and velocities of plane-wave PAW DFT in VASP 6.6.1, in r²SCAN, PBEsol and LDA, all on structures that PBEsol relaxed at 400 eV on 2×2×2 k-points. Each method has one self-consistent run on each cell, on 8 other inequivalent k-points, at 400 eV, with a Gaussian smearing of 0.1 eV and the PBE PAW datasets Al and Sc_sv. The runs have no spin, and no moments were tried. A periodic cell conducts perfectly by itself, so each one's conductivity, as a mean over directions, was summed with an added scattering rate η of 0.1 to 0.5 eV (a Lorentzian's half width), and fitted to 1/(ρ + aη) + cη. The result is the cells' mean ρ, and the extrapolation is our own. The atoms are at rest, so it leaves out phonons, as well as grain boundaries, surfaces, spin–orbit coupling and localisation beyond the cell.", "structures found by": "Three supercells of different shapes each had 68 Sc and 136 Al sites. In each, 12 random Sc atoms were replaced by Al. Each cell was shaken and relaxed on the learned potential PET-MAD, and PBEsol then relaxed its atoms and its cell. The disorder is frozen in, and wasn't annealed. We didn't calculate whether the crystal would hold so much, or would hold it in this form, so a real film may instead have other defects, clusters or a second phase.", "our tests": "We compared about 680 of our results with about 3 defects for each 100 sites, in PBEsol, with the dilute limit by another method and program, which they needn't match exactly. In hosts with ample carriers, about 530 defects with no spin gave a median of 0.99 times that limit, with four fifths between 0.78 and 1.22 times, and all between 0.3 and 2.5. Another 70 weak scatterers, whose limit is under 5 µΩ·cm, gave 0.8 to 2.3 times, and 34 that were run with spin 0.2 to 1.9. In semimetals and other hosts with few carriers, 46 gave 0.1 to 3.3 times. That leaves out the cases that we call unresolved and ten whose guests lay in another place, and no larger amount was compared. The functionals share these errors, so their spread is no bound on them.", "lab check": "This method narrowly passed its lab check on crystals. r²SCAN (or PBEsol, for three with moments) was off by a factor of 1.32 on average, where our limit for passing is 1.35, against the measured residual resistivities of 21 crystals with 2 to 26% of vacancies or solutes. It gave 0.6 to 1.3 times the measured value, but 3.5 times for one nitride whose perfect crystal is unstable. It put in the right order all ten pairs that differ only in amount, and whose measured values differ by over 20%. None had interstitials or exchanged atoms, and none was of NiAl, TiN, Ru, Mo, Rh or Ir.", "doubts": ["Some of these results are doubtful; see the notes after them."], "results": {"r²SCAN": {"the residual resistivity, in µΩ·cm": 64.9, "the same from each cell alone, µΩ·cm": [64.0, 76.1, 54.5], "the same from η of 0.2 to 0.6 eV, µΩ·cm": 69.5, "the same for the perfect crystal, which should give zero, µΩ·cm": 4.9, "states at the Fermi level, per eV and atom": 0.52, "the perfect crystal's states there": 0.57}, "PBEsol": {"the residual resistivity, in µΩ·cm": 69.1, "the same from each cell alone, µΩ·cm": [69.0, 79.0, 59.3], "the same from η of 0.2 to 0.6 eV, µΩ·cm": 73.9, "the same for the perfect crystal, which should give zero, µΩ·cm": 6.3, "states at the Fermi level, per eV and atom": 0.57, "the perfect crystal's states there": 0.63}, "LDA": {"the residual resistivity, in µΩ·cm": 71.9, "the same from each cell alone, µΩ·cm": [72.0, 81.7, 62.0], "the same from η of 0.2 to 0.6 eV, µΩ·cm": 76.6, "the same for the perfect crystal, which should give zero, µΩ·cm": 6.8, "states at the Fermi level, per eV and atom": 0.58, "the perfect crystal's states there": 0.65}}, "the methods' range, as % of their mean": 10, "the resistivity over the number of defects for each 100 of all the sites, µΩ·cm": {"r²SCAN": 11, "PBEsol": 12, "LDA": 12}, "each element's rough share of the states at the Fermi level within the atoms' spheres, in r²SCAN, %": {"Sc": 78, "Al": 22}, "the relaxed cells, in PBEsol": {"density, g/cm³": 3.0, "the perfect crystal's density, g/cm³": 3.07, "swelling over the perfect crystal with as many sites, % by volume (unsure by 0.5 points or more)": -1.0, "the largest principal strain of any cell against the perfect crystal, at equal volumes, % (unsure by up to 2 points)": 0.3, "rms move of the atoms from their sites, Å": 0.05, "shortest and typical distance from an atom of the first element to the nearest of the second, Å": {"Sc–Sc": [3.21, 3.26], "Sc–Al": [3.0, 3.05], "Al–Al": [2.61, 2.64]}}, "the first cell": {"vectors, Å": [[3.738, -11.259, 7.512], [-11.281, -7.525, -3.752], [7.498, -7.489, -15.011]], "atoms, Å": [["Al", 4.71, -10.32, -10.32], ["Al", 4.71, -12.2, -12.17], ["Al", 2.81, -10.31, -12.19], ["Al", 2.83, -12.2, -10.31], ["Al", 3.73, -11.25, -14.96], ["Al", -2.86, -14.07, -14.07], ["Al", -2.86, -15.96, -15.94], ["Al", -4.77, -14.08, -15.91], ["Al", 6.54, -8.42, -10.32], ["Al", -0.12, -18.71, -11.33], ["Al", 4.68, -14.05, -6.59], ["Al", 4.66, -15.94, -8.44], ["Al", 2.79, -14.06, -8.44], ["Al", 2.75, -15.95, -6.6], ["Al", -2.86, -17.83, -10.32], ["Al", -2.89, -19.74, -12.21], ["Al", 6.56, -10.32, -8.45], ["Al", 6.56, -12.2, -6.59], ["Al", -1.91, -16.92, -13.18], ["Al", 0.95, -14.06, -10.34], ["Al", 0.94, -15.91, -12.21], ["Al", -0.94, -14.07, -12.2], ["Al", -0.97, -15.92, -10.32], ["Al", 4.65, -17.78, -2.81], ["Al", 0.9, -8.39, -12.2], ["Al", 2.76, -17.83, -4.73], ["Al", -0.96, -8.43, -10.34], ["Al", -2.85, -21.57, -6.58], ["Al", 8.42, -15.92, -4.68], ["Al", 6.58, -14.03, -4.71], ["Al", 6.57, -15.94, -2.79], ["Al", 0.89, -17.82, -6.58], ["Al", 0.92, -19.71, -8.41], ["Al", -1.0, -17.81, -8.42], ["Al", -0.98, -19.7, -6.58], ["Al", -1.9, -13.18, -9.34], ["Al", 0.92, -10.33, -6.55], ["Al", 0.95, -12.18, -8.41], ["Al", -0.94, -10.32, -8.44], ["Al", -0.95, -12.19, -6.55], ["Al", 1.85, -9.32, -9.36], ["Al", 4.73, -6.53, -6.6], ["Al", 4.71, -8.43, -8.42], ["Al", 2.84, -6.54, -8.43], ["Al", 2.82, -8.44, -6.57], ["Al", -2.83, -10.3, -10.34], ["Al", -2.84, -12.2, -12.22], ["Al", -0.97, -21.57, -4.71], ["Al", -4.71, -12.18, -10.35], ["Al", 0.89, -14.06, -2.82], ["Al", 0.86, -15.93, -4.75], ["Al", -0.97, -14.06, -4.7], ["Al", -1.0, -15.94, -2.84], ["Al", 4.67, -10.36, -2.78], ["Al", 4.66, -12.2, -4.69], ["Al", 2.77, -10.34, -4.68], ["Al", 2.77, -12.18, -2.79], ["Al", 5.67, -9.41, -5.62], ["Al", -2.87, -14.1, -6.53], ["Al", -2.86, -15.96, -8.41], ["Al", -4.68, -14.07, -8.45], ["Al", -4.71, -15.98, -6.53], ["Al", 1.85, -16.86, -1.91], ["Al", 4.68, -14.06, 0.97], ["Al", 4.72, -15.94, -0.87], ["Al", 2.8, -14.06, -0.9], ["Al", 2.82, -15.94, 0.97], ["Al", 3.67, -15.0, -3.72], ["Al", -2.85, -17.84, -2.81], ["Al", -2.86, -19.71, -4.7], ["Al", -4.73, -17.86, -4.68], ["Al", -4.72, -19.72, -2.8], ["Al", 0.88, -6.53, -2.8], ["Al", 0.89, -8.45, -4.72], ["Al", -0.95, -6.57, -4.7], ["Al", -0.96, -8.44, -2.82], ["Al", -6.59, -10.35, -6.57], ["Al", -6.56, -12.19, -8.46], ["Al", -8.46, -10.33, -8.43], ["Al", 2.78, -4.66, -2.8], ["Al", -2.84, -6.59, -6.55], ["Al", -2.84, -8.47, -8.44], ["Al", -1.0, -17.86, -0.92], ["Al", -4.71, -8.48, -6.57], ["Al", 0.91, -10.33, 0.94], ["Al", 0.91, -12.21, -0.93], ["Al", -0.96, -10.32, -0.94], ["Al", -0.97, -12.21, 0.94], ["Al", -6.58, -14.08, -2.83], ["Al", -6.59, -15.98, -4.66], ["Al", 2.79, -6.55, -0.91], ["Al", 2.79, -8.46, 0.93], ["Al", 3.86, -7.54, -3.84], ["Al", -2.83, -10.32, -2.83], ["Al", -2.84, -12.19, -4.71], ["Al", -4.71, -10.35, -4.71], ["Al", -4.71, -12.21, -2.84], ["Al", 0.91, -14.07, 4.69], ["Al", -2.83, -4.7, -4.69], ["Al", -0.98, -14.1, 2.83], ["Al", -4.74, -4.73, -2.84], ["Al", -6.57, -17.84, 0.94], ["Al", 4.68, -12.19, 2.84], ["Al", 2.78, -10.34, 2.82], ["Al", 2.79, -12.2, 4.69], ["Al", -2.84, -14.09, 0.95], ["Al", -2.84, -15.96, -0.93], ["Al", -4.68, -14.06, -0.95], ["Al", -4.7, -15.96, 0.96], ["Al", -2.81, -6.59, 0.96], ["Al", -2.83, -8.45, -0.94], ["Al", -4.74, -6.6, -0.95], ["Al", 2.79, -15.94, -14.08], ["Al", 0.94, -2.84, 0.97], ["Al", 0.91, -4.68, -0.92], ["Al", -0.96, -2.81, -0.93], ["Al", -0.92, -4.71, 0.97], ["Al", -6.57, -6.62, -2.83], ["Al", -6.59, -8.49, -4.69], ["Al", -4.69, -17.85, 2.8], ["Al", -8.44, -8.5, -2.8], ["Al", -7.52, -15.0, 0.07], ["Al", 4.67, -17.83, -10.31], ["Al", -2.85, -12.22, 2.83], ["Al", 2.8, -17.81, -12.21], ["Al", 2.82, -19.72, -10.29], ["Al", 8.41, -14.07, -10.31], ["Al", 0.9, -8.48, 2.8], ["Al", 6.57, -14.08, -12.18], ["Al", 6.55, -15.96, -10.31], ["Al", 0.93, -17.82, -14.1], ["Al", -6.56, -12.2, -0.95], ["Al", -8.45, -10.37, -0.95], ["Al", -0.97, -19.73, -14.08], ["Al", 8.39, -17.8, -6.53], ["Al", 8.42, -19.69, -8.43], ["Al", 6.55, -17.82, -8.43], ["Al", 6.52, -19.66, -6.53], ["Al", 0.89, -21.57, -10.31], ["Al", -6.6, -15.95, 2.81], ["Al", -1.01, -21.59, -12.19], ["Al", -1.02, -23.43, -10.32], ["Al", -3.78, -15.04, -18.72], ["Al", -1.91, -13.14, -16.94], ["Al", 0.91, -10.3, -14.03], ["Al", 0.9, -12.21, -15.94], ["Al", 2.81, -21.55, -8.4], ["Al", -0.95, -12.18, -14.04], ["Sc", -0.11, -15.01, -15.03], ["Sc", 1.86, -13.09, -13.14], ["Sc", 5.62, -9.35, -13.16], ["Sc", 1.75, -16.92, -9.46], ["Sc", 3.74, -15.02, -11.28], ["Sc", 5.59, -13.09, -9.36], ["Sc", 7.54, -11.25, -11.25], ["Sc", 0.0, -22.55, -7.59], ["Sc", 1.85, -20.66, -5.58], ["Sc", 3.72, -18.74, -7.51], ["Sc", 5.52, -16.81, -5.53], ["Sc", 7.5, -15.01, -7.51], ["Sc", -1.88, -20.56, -9.44], ["Sc", -3.72, -15.08, -11.2], ["Sc", 0.02, -11.25, -11.16], ["Sc", 3.7, -7.52, -11.25], ["Sc", -5.6, -13.18, -13.11], ["Sc", -3.86, -18.75, -7.54], ["Sc", -1.93, -16.88, -5.64], ["Sc", -0.06, -14.98, -7.54], ["Sc", 1.88, -13.17, -5.6], ["Sc", 3.74, -11.16, -7.45], ["Sc", 0.01, -18.68, -3.72], ["Sc", 5.54, -13.18, -1.91], ["Sc", -3.75, -11.32, -7.55], ["Sc", -1.88, -9.38, -5.69], ["Sc", -0.01, -7.46, -7.6], ["Sc", 1.94, -5.71, -5.59], ["Sc", -3.79, -22.51, -3.75], ["Sc", -5.6, -9.39, -9.39], ["Sc", -3.84, -15.03, -3.74], ["Sc", -1.89, -13.14, -1.89], ["Sc", 0.01, -11.24, -3.72], ["Sc", 1.93, -9.3, -1.96], ["Sc", -5.7, -13.22, -5.72], ["Sc", -3.82, -18.77, 0.02], ["Sc", -1.9, -16.92, 1.86], ["Sc", 0.03, -15.08, -0.06], ["Sc", 1.85, -13.17, 1.85], ["Sc", 3.72, -11.23, 0.02], ["Sc", -5.7, -16.84, -1.82], ["Sc", -7.54, -11.33, -3.76], ["Sc", -5.66, -9.39, -1.88], ["Sc", -3.77, -7.51, -3.74], ["Sc", -1.96, -5.58, -1.81], ["Sc", -0.01, -3.74, -3.7], ["Sc", -9.44, -9.34, -5.55], ["Sc", -5.75, -13.11, 1.92], ["Sc", -3.79, -11.3, 0.01], ["Sc", -1.89, -9.41, 1.87], ["Sc", 0.01, -7.5, 0.0], ["Sc", 1.93, -5.69, 1.95], ["Sc", -3.85, -15.06, 3.8], ["Sc", 5.62, -20.7, -9.31], ["Sc", 0.01, -11.28, 3.8], ["Sc", 9.47, -16.9, -9.34]]}, "notes_on_the_results": {"doubts": ["The perfect crystal should give zero, but gives 6.3 µΩ·cm in PBEsol and 6.8 µΩ·cm in LDA, as the fit can take low transitions between a crystal's own bands for scattering. This value may be too high by about as much."]}, "run_times": ["relaxations with the learned potential PET-MAD, and not DFT, 4 runs (204 atoms): 22 to 31 s each on 4 vCPUs (AMD EPYC, Intel Xeon).", "PBEsol relaxation, in VASP, 4 runs (204 atoms): 547 to 2,706 s each on 32 vCPUs (AMD EPYC).", "r²SCAN single point with optical matrix elements, in VASP, 6 runs (204 atoms): 1,855 to 3,520 s each on 32 vCPUs (AMD EPYC, Intel Xeon).", "PBEsol single point with optical matrix elements, in VASP, 6 runs (204 atoms): 1,798 to 2,752 s each on 32 vCPUs (AMD EPYC, Intel Xeon).", "LDA single point with optical matrix elements, in VASP, 6 runs (204 atoms): 1,345 to 2,240 s each on 32 vCPUs (AMD EPYC, Intel Xeon)."]}